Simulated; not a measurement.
{"formula": "RhPt6Au", "space_group": "P4/mmm", "property": "Mössbauer parameters", "of": {"nucleus": "197Au"}, "method": {"name": "r²SCAN", "program": "dft", "known_error": "Those of linear gold(I) were 11 to 38% too small, and those of square-planar gold(III) up to 1.9 mm/s off, most of all where the measured one is near zero. These runs use the DFT code's usual PAW data, as the ground state did."}, "notes": ["The hyperfine field rests on the calculated magnetic order, leaves out its orbital and dipolar parts, which can be as large, and isn't given as a value. It has hardly been tested at this nucleus, and may be several times off.", "Spin–orbit coupling is left out, which can move the gradients at and beside Pt and Au. In our tests it moved some heavy elements' by next to nothing, and Bi's in Bi₂Se₃ by over half.", "The gradients are those of the magnetic state, whose order, uneven filling of the orbitals or slight distortion can give a site a gradient or an asymmetry that the structure's symmetry forbids.", "The remaining notes are on the crystal's structure and ground state.", "The magnetic orders were compared without spin–orbit coupling, which is strong on Rh, and can change which is lowest.", "r²SCAN can give a metal moments that are too large, or that the real one lacks, and can choose the wrong order."], "values": {"sites": {"Au": {"isomer_shift_mm_per_s": null, "quadrupole_splitting_mm_per_s": 0.33, "Vzz_1e21_V_per_m2": 3.15, "asymmetry": 0, "Vzz_axis": "along c", "contact_hyperfine_field_T": null}}}, "structure": {"cell": {"a": 3.953, "c": 7.9}, "sites": [["Rh", "1a", 0, 0, 0], ["Pt", "1c", 0.5, 0.5, 0], ["Pt", "1d", 0.5, 0.5, 0.5], ["Pt", "4i", 0, 0.5, 0.2428], ["Au", "1b", 0, 0, 0.5]], "relaxed_in": "r²SCAN", "starting_structure": "a calculated one from the Alexandria database"}, "ground_state": {"method": "r²SCAN", "program": "dft", "energy_above_hull_meV_per_atom": 25, "magnetic_order": "ferromagnetic"}, "notes_on_the_results": {"notes": ["The parameters are for atoms at rest. Velocities are for the γ ray of 77.3 keV. The splitting has the sign of eQVzz, for the ground level's tabulated quadrupole moment Q of +547 mb (Stone, IAEA, INDC(NDS)-0833, 2021).", "At Au the isomer shift comes out as −0.13 mm/s.", "At Au the calculation gives a contact hyperfine field of −49.4 T, counted as positive along the crystal's net spin moment.", "By Löwdin's projections in the DFT code, Au's d orbitals hold 9.66 electrons, and dxy + dx²−y² − (dxz + dyz)/2 − dz² is +0.01, with z along the axis of Vzz. These counts move charge from anions to cations, so they compare only between sites with like neighbours, and to about 0.03 electron. A positive imbalance makes Vzz more positive, but uneven p orbitals, which aren't counted, often outweigh it.", "The isomer shift is against a source in Pt, from the density at the nucleus by a straight line that is fitted to the measured shifts of 12 sites. It misses those by nearly a fifth of their range, so the shift isn't given as a value."]}, "run_times": {"this_property": ["r²SCAN single point with electric field gradients (8 atoms, 3,150 k-points, spin-polarised): 48 s on 16 vCPUs (Intel Xeon).", "r²SCAN single point with electric field gradients on a coarser k-mesh as a check (8 atoms, 1,536 k-points, spin-polarised): 3.2 min on 4 vCPUs (Intel Xeon).", "r²SCAN single point (8 atoms, 784 k-points, spin-polarised): 80 s on 4 vCPUs (AMD EPYC).", "Together these used 31 vCPU-minutes."]}}